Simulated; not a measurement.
{"compound": "Sn(Me)Cl3", "formula": "CH3Cl3Sn", "g_per_mol": 240.1, "ligands_with_charges_guessed_from_their_bond_lengths": {"Me": "[CH3-], bound by 1 C", "Cl": "[Cl-], bound by 1 Cl"}, "crystal": "The start is a measured structure (at 293 K, Frank et al., 1994, doi:10.1107/S010827019400795X; COD 2010302). As it's used here, it's in Pnma and is made of molecules, with 4 CH3Cl3Sn in a primitive cell.", "method": "Plane-wave PAW DFT in VASP 6.6.1, at 520 eV, without spin–orbit coupling. rev-vdW-DF2 relaxed the crystal, with its cell and in its starting symmetry unless a mode at Γ proved clearly unstable, and the free molecule. r²SCAN-D4, r²SCAN+rVV10 and, in all but the dearest crystals, PBE0-D4 are single points on those structures. The compound is taken to stay this crystal and to evaporate whole: melting, other crystal forms, the loss of a ligand and decomposition weren't calculated, so a value doesn't show that it can be sublimed. Each molecule is in a cube that keeps it over 9 Å from its images, with a dipole correction. The crystal's k-mesh is 3×2×2 for its energies, in a primitive cell of 6.3×9.3×10.5 Å. PBE0's exact exchange is cut off at 7 Å in both phases. No larger or smaller molecule was tried in the vapour. Every method shares rev-vdW-DF2's harmonic vibrations. The crystal has no thermal expansion or disorder, which overstates the entropy of sublimation and the pressure. The gas is ideal, with one conformer and any mirror image. Above its melting point the real pressure is the liquid's, which is lower. The vibrations come from finite differences, of 0.015 Å in the gas and 0.015 Å in the crystal, in a cell of 64 atoms at one k-point, with Phonopy and no dipole–dipole correction. Imaginary modes count as real, and none as under 8 cm⁻¹. By our own approximation, each group that can turn has a weak further spring, so that its entropy tends to a free rotor's and doesn't grow without limit.", "known_errors": ["In a check against measurements, rev-vdW-DF2 met our marks for enthalpies and temperatures, but missed our mark for changes between like compounds. They're mostly halides, carbonyls, cyclopentadienyls and β-diketonates, with no amide or alkoxide. Some vibrations, single points and gases' shapes were redone after its first scores.", "On 69 measured crystals the enthalpy's mean error was 13% in rev-vdW-DF2, 13% in r²SCAN-D4, 19% in r²SCAN+rVV10 and 11% in PBE0-D4, with biases of +8%, +3%, +17% and +3%. Part of that is the measurements', as two of one compound differ by 13% on average, in the 39 that have several. In rev-vdW-DF2 the change between 92 like pairs was off by 14 kJ/mol (81% of its mean size), with the right sign in 40 of the 53 changes of 10 kJ/mol or more.", "On 29, the kelvins at which a measured pressure is reached were off by 8%, 12%, 8% and 12%, in that order of methods, and the pressures by a mean 1.0, 1.6, 1.0 and 1.7 powers of ten. For the 16 metal-organics, hypothetical packings included, log10 of the calculated pressure over the measured one averaged +1.2, +1.9, +0.1 and +2.4, and 9 M(acac)3's entropies of sublimation were 12 to 20% too high, which r²SCAN+rVV10's high enthalpies offset.", "Hypothetical packings were off by 24% in 25 enthalpies and 15% in 6 temperatures, in rev-vdW-DF2. The worst temperature, ZrBr4's, was off by -44%.", "A second DFT program, our DFT code, repeated 44 early crystals' static energies on the same structures. It differed by a mean 1.5% in r²SCAN+rVV10, but was always lower in rev-vdW-DF2: by 4 to 7% for compounds with carbon, and by up to 18% for halides.", "In small crystals, 680 eV (six tested) or finer grids (five) moved the static energies by 0.6% at most. Another 3 Å on the least vacuum and the mesh's least repeat (eleven) moved them by up to 0.3%, or 2% in SbI3. A larger cell for the vibrations moved six crystals' entropies by up to 1.6%, and their lowest optical modes by up to 7%, but in 39 whose first cell had forces of over 0.04 eV/Å it moved the entropy by up to 6%, and in 17 of those a low mode by 10 to 58%. ", "For a random 30 early molecules of over 35 atoms, a longer search of the gas's shapes, from another seed, gained at most 0.6 kJ/mol (0.3% of the static energy). "], "spin": {"net_unpaired_electrons": "0", "about": "No other spin of the crystal's own molecule was calculated."}, "sublimation": [{"change": "Sn(Me)Cl3, crystal → Sn(Me)Cl3, gas", "static_energy_kJ_per_mol": {"rev-vdW-DF2": 73.2, "r²SCAN-D4": 67.5, "r²SCAN+rVV10": 76.1, "PBE0-D4": 73.1, "range": "8.6 kJ/mol, 12% of their mean size"}, "enthalpy_at_298_K_kJ_per_mol": {"rev-vdW-DF2": 67.8, "r²SCAN-D4": 62.1, "r²SCAN+rVV10": 70.6, "PBE0-D4": 67.7, "range": "8.5 kJ/mol, 13% of their mean size"}, "entropy_at_298_K_and_1_bar_J_per_mol_K": 181, "zero_point_change_kJ_per_mol": -2.8}], "vapour_pressure_over_the_crystal": {"°C": [-25, 25, 75], "log10_Pa": {"r²SCAN-D4": [1.4, 3.6, 5.1], "r²SCAN+rVV10": [-0.4, 2.1, 3.8]}, "K_at_which_it_is_133_Pa_(1_Torr)": {"rev-vdW-DF2": 287, "r²SCAN-D4": 263, "r²SCAN+rVV10": 299, "PBE0-D4": 287, "range": "36 K, 13% of their mean size"}}, "parts_of_the_first_static_energy_kJ_per_mol": {"parting_the_rigid_molecules_in_rev-vdW-DF2": 84.3, "their_relaxing_in_the_gas_in_rev-vdW-DF2": -11.0, "the_D4_term_of_r²SCAN-D4": 31.6, "the_D4_term_of_PBE0-D4": 66.3}, "in_rev-vdW-DF2": {"mean_bonds_Å": {"measured": {"Sn–Cl": 2.307, "Sn–C": 2.074}, "relaxed_crystal": {"Sn–Cl": 2.363, "Sn–C": 2.135}, "gas": {"Sn–Cl": 2.336, "Sn–C": 2.139}}, "crystal": {"stability": "In its first symmetry it had an imaginary mode at Γ, so it was pushed along that and relaxed again. That lowered it by 4.5 kJ/mol, and every value is of this lower form, in the same space group.", "density_g_per_cm3": 2.59, "short_contacts_between_molecules_Å": {"Cl···H": 2.86, "Cl···C": 3.49, "Cl···Cl": 3.57, "Sn···Cl": 3.55}, "lowest_optical_modes_at_Γ_cm-1": "29 32 35 38 38 42 44 48 50 51 53 54", "space_group": "Pnma", "hall_symbol": "-P 2ac 2n", "cell_Å_and_degrees": [6.345, 9.26, 10.48, 90.0, 90.0, 90.0], "fractional_sites": "Sn 0.5195 0.2500 0.0287; Cl 0.7072 0.2500 0.8361; Cl 0.6780 0.4451 0.1396; C 0.1834 0.2500 0.0378; H 0.1379 0.3483 0.0894; H 0.1238 0.2500 0.9396"}, "gas": {"Sn(Me)Cl3": {"search": "The learned potential OrbMol-v2 relaxed 16 shaken starts, with any groups turned, and no other isomer tried. DFT relaxed the shape that it has in the crystal's start, and the potential's lowest. They ended within 0.3 kJ/mol.", "ligand_atoms_at_bonding_distance": "Sn has 1 C and 3 Cl", "dipole_D": 3.44, "symmetry_within_0.3_Å": {"symmetry_number": 3}, "lowest_modes_cm-1": "64 94 94 117 117 120 341 359 359 513 769 769", "structure_Å": "Sn -0.250 0.004 -0.025; Cl 0.727 2.042 -0.617; Cl 0.406 -0.441 2.172; Cl 0.742 -1.631 -1.366; C -2.378 0.039 -0.239; H -2.764 -0.944 0.055; H -2.610 0.252 -1.289; H -2.771 0.825 0.416"}}}, "run_times": ["r²SCAN single point on a molecule, to choose its spin, in VASP (8 atoms): 52 s on 16 vCPUs (AMD EPYC).", "rev-vdW-DF2 relaxation of a crystal and its cell in VASP, 2 runs (32 atoms): 122 to 331 s each on 16 vCPUs (AMD EPYC, Intel Xeon).", "rev-vdW-DF2 force constants of a crystal by finite differences in VASP, 2 runs (64 atoms): 860 to 1,328 s each on 16 vCPUs (AMD EPYC).", "phonons and free energies from the force constants, in Phonopy, 2 runs (32 atoms): 2 to 3 s each on 4 vCPUs (AMD EPYC).", "single points on a crystal, up to r²SCAN+rVV10, in VASP (32 atoms): 100 s on 16 vCPUs (AMD EPYC).", "single points on a crystal, up to PBE0, in VASP (32 atoms): 534 s on 16 vCPUs (AMD EPYC).", "rev-vdW-DF2 single point on a molecule in its crystal's shape, in VASP (8 atoms): 74 s on 16 vCPUs (AMD EPYC).", "a search of a molecule's shapes, with the learned potential OrbMol-v2 (8 atoms): 15 s on 8 vCPUs (AMD EPYC).", "rev-vdW-DF2 relaxation of a molecule in VASP, 2 runs (8 atoms): 125 to 181 s each on 16 vCPUs (AMD EPYC).", "rev-vdW-DF2 force constants of a molecule by finite differences in VASP (8 atoms): 582 s on 16 vCPUs (AMD EPYC).", "single points on a molecule, up to r²SCAN+rVV10, in VASP (8 atoms): 211 s on 16 vCPUs (AMD EPYC).", "single points on a molecule, up to PBE0, in VASP (8 atoms): 73 s on 16 vCPUs (AMD EPYC)."]}